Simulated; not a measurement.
{"formula": "Cs2Ag2TiS4", "space_group": "P4_2/mcm", "property": "each d shell's own U and V, and the gap and moments with them", "method": {"name": "linear response for U and V in r²SCAN, starting from the crystal as relaxed in r²SCAN+rVV10", "program": "dft", "settings": {"element": "Ti"}, "run_in": "r²SCAN+U+V", "as_run": ["The DFT code calculated U and V by linear response in r²SCAN, without spin and with no atom moved, and repeated that until they were self-consistent."], "by_quantity": ["band gap: r²SCAN with its own U and V"], "in_general": "U, the repulsion within a d shell, and V, that with the ligands' p shells, come from their occupations' response to shifted levels, self-consistently in r²SCAN, on the ground state's structure and magnetic order. A U belongs to its functional and orbitals, here the 2+ ions'. Gaps missed measured ones by 0.4 eV on average in chlorides, bromides and chalcogenides, and 1 in oxides. MnF₂'s is over 3 eV too narrow. The DFT code calculates the states, their responses and each U and V. Our own scripts take means, gaps and orbitals' shares from its outputs, and the middle of any V that it gives only as a range.", "caveats": ["U and V are calculated, but the orbitals on which they act were chosen here partly for giving gaps nearer to some measured ones, perhaps including this crystal's."]}, "notes": ["The DFT code calculated U and V by linear response in r²SCAN, without spin and with no atom moved, and repeated that until they were self-consistent.", "The d shell is full on Ag, which gets no U, since a full shell barely responds."], "structure": {"cell": {"a": 6.005, "c": 13.597}, "sites": [["Cs", "4i", 0.2714, 0.2714, 0], ["Ag", "4e", 0, 0.5, 0.25], ["Ti", "2b", 0, 0, 0.25], ["S", "8o", 0.2158, 0.2158, 0.3513]], "relaxed_in": "r²SCAN+rVV10", "starting_structure": "a measured one from the Crystallography Open Database"}, "values": {"mean_U_by_linear_response_in_r²SCAN_in_eV": 4.52, "mean_V_to_the_ligands_by_linear_response_in_r²SCAN_in_eV": 0.29, "band_gap_by_r²SCAN+U+V_in_eV": 1.94, "band_gap_by_r²SCAN+U_with_its_own_U_and_no_V_in_eV": 1.83, "largest_moment_of_an_atom_by_r²SCAN+U+V_in_μB": 0}, "notes_on_the_results": {"notes": ["U: Ti 4.52 eV. V: Ti–S 0.29 eV at 2.29 Å.", "Raising the d levels of one Ti atom drives electrons out of its shell at 0.609 per eV with the potential held, and at 0.157 once the other electrons have responded. U is roughly the difference of those two rates' reciprocals.", "Occupations of the natural d orbitals, out of 1: Ti, 2.32 electrons, 0.30 × 2, 0.27, 0.15 × 2 of each spin.", "Band gap: U and V give 1.94 eV, the same U alone gives 1.83 eV, and plain r²SCAN gives 1.77 eV.", "Within 0.3 eV of the k-mesh's band edges, the valence band is 68% S p and 30% Ag d, and the conduction band 54% Ti d, 13% S p and 33% other orbitals. Here d is counted on the 2+ ions' orbitals, and the other orbitals are all the rest, such as s bands and the other cations' empty shells."]}, "run_times": {"this_calculation": ["r²SCAN+U+V self-consistent Hubbard parameters by DFPT with ground states and bands (18 atoms, 4 k-points, 4-point q-mesh): 4.2 min on 16 vCPUs (Intel Xeon)."]}}